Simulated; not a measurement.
{"material": "amorphous Ta₀.₉Nb₀.₁O₂.₁₄N₀.₂₄ on monolayer WSe₂", "family": "amorphous insulators on monolayer channels", "design": {"channel": "WSe2", "host": "Ta", "guest": "Nb", "share": 0.1, "nitrogen": 0.1}, "what": "one periodic stack of amorphous Ta₀.₉Nb₀.₁O₂.₁₄N₀.₂₄ and monolayer WSe₂, with two interfaces", "formula": "Nb4Ta31W12H8N9O78Se24", "method": "A stack is periodic, with one perfect trigonal prismatic sheet of 12 formula units between the two faces of a film of the insulator. The film was melted and quenched alone by the learned potential PET-MAD, with every mass set to 25 u, and four hydrogens on each face, which extra anions balance (two H₂O in an oxide). Restraints kept it within 21 Å, the anions apart, and each hydrogen on an anion near its face. That potential, with D3's dispersion, laid the sheet on the film and set the stack's height. Then r²SCAN+rVV10 relaxed its atoms for up to about eight steps at Γ, and r²SCAN at one other k-point lined up the sheet and the film's middle by the potentials at their atoms. The insulator's edges are medians over 6 cells of the glass alone, which PET-MAD quenched and r²SCAN relaxed. They are from PBE0 with 1/ε∞ of exact exchange, in one snapshot of PET-MAD's zero-point and 300 K vibrations. The sheet is cut from the 2H crystal, as r²SCAN+rVV10 relaxes that. Its edges are the free sheet's in HSE06, each moved as spin–orbit coupling moves r²SCAN's. The code is our DFT code, but for the crystal, the spin–orbit shifts and the glass's ε∞, which are VASP's.", "check_against_measurements": {"summary": "This method failed its check, against 20 barriers for holes by photoemission on MoS₂ and WS₂ of one or more layers. A change of insulator was 1.31 eV off (root mean square), where 0.5 was allowed and predicting no change gives 1.28. The values were 1.0 eV off, and the worst, one each of TiO₂ and ZnO, 2.5 eV. Three changes of channel on silica were 0.95 eV off, against 0.57. Six conduction edges by internal photoemission were from 0.4 eV too low to 1.4 eV too high. These figures are from before hydrogen was tethered to the anions in the melt. The channel's gap, which the barrier for electrons subtracts, is unchecked, as are the density, the permittivity and the bonds.", "properties": {}}, "caveats": ["The barriers rest on the dipoles of the film's faces, which the potential and the assumed amount of hydrogen set, and the standard errors leave that out. The potential feels no long-range field, and nothing keeps a film unpolarised. So a stack's barriers are for the film's middle, between faces whose own can differ by 2 eV. An insulator that is grown on a sheet may meet it quite differently, and its screening of the sheet's gap isn't included.", "A stack has a gap if r²SCAN gives it over 0.3 eV at its one k-point. The others are averaged in, and the mean is unsound if they are the majority.", "By our own rule, a cell is partly crystallised if its cations' strongest Bragg peak is over half a perfect crystal's. Glassy ones have 0.15 to 0.4 of it, and some lie between.", "The hybrid's gaps of these glasses can miss those of real films by about 2 eV either way. Silica's is 9.9 eV against a measured 8.9 (Afanas'ev and Stesmans, 2000).", "The quick quench leaves defects in some films, such as molecules of water, or silicon with under four anions."], "this_stack": {"electron_barrier_ev": 0.368, "hole_barrier_ev": 2.447, "r2scan_gap_at_one_k_point_ev": 1.948}, "mean_of_all_stacks": {"electron_barrier_ev": 0.077, "hole_barrier_ev": 2.743, "percent_with_a_gap": 87.5}, "partly_crystallised": false, "strongest_bragg_peak_of_the_cations": 0.223, "closest_pair_across_without_hydrogen": {"atoms": "Se–O", "angstrom": 3.07}, "hydrogens_on_no_anion": 0, "oxygens_with_two_or_more_hydrogens": 0, "quench_ps": 13.8, "structure_from_learned_potential": {"lattice_angstrom": [[11.424, 0.0, 0.0], [-5.712, 9.894, 0.0], [0.0, 0.0, 26.732]], "sites_fractional": [["W", 0.1509, 0.684, 0.0586], ["Se", 0.8177, 0.3496, 0.9967], ["Se", 0.8196, 0.3506, 0.1214], ["W", 0.3178, 0.0163, 0.0596], ["Se", 0.9846, 0.6836, 0.9965], ["Se", 0.9851, 0.6835, 0.1213], ["W", 0.1513, 0.1834, 0.0589], ["Se", 0.8187, 0.8502, 0.9968], ["Se", 0.8183, 0.8501, 0.1216], ["W", 0.3184, 0.5164, 0.0585], ["Se", 0.9848, 0.1823, 0.9966], ["Se", 0.9852, 0.1842, 0.1211], ["W", 0.4857, 0.85, 0.0592], ["Se", 0.1517, 0.5168, 0.9963], ["Se", 0.1503, 0.5169, 0.1196], ["W", 0.4852, 0.351, 0.0594], ["Se", 0.152, 0.0166, 0.9971], ["Se", 0.1509, 0.0171, 0.1211], ["W", 0.6521, 0.6842, 0.0593], ["Se", 0.3186, 0.3493, 0.9966], ["Se", 0.3181, 0.3503, 0.1209], ["W", 0.8183, 0.0165, 0.0592], ["Se", 0.486, 0.6839, 0.9968], ["Se", 0.4839, 0.6823, 0.1212], ["W", 0.6533, 0.1831, 0.0597], ["Se", 0.3189, 0.8509, 0.9973], ["Se", 0.3179, 0.8492, 0.1213], ["W", 0.8188, 0.517, 0.0591], ["Se", 0.487, 0.1844, 0.9987], ["Se", 0.4853, 0.1835, 0.1216], ["W", 0.9846, 0.8499, 0.0591], ["Se", 0.6518, 0.5176, 0.9972], ["Se", 0.6521, 0.5173, 0.1215], ["W", 0.9841, 0.3492, 0.0584], ["Se", 0.652, 0.0167, 0.997], ["Se", 0.6518, 0.0158, 0.1217], ["O", 0.1641, 0.0113, 0.4952], ["O", 0.4543, 0.0616, 0.4756], ["O", 0.6179, 0.6702, 0.5515], ["O", 0.3955, 0.4435, 0.3791], ["O", 0.2133, 0.6282, 0.3165], ["Ta", 0.2486, 0.6643, 0.6917], ["Ta", 0.8165, 0.9305, 0.6884], ["Ta", 0.6575, 0.2535, 0.8344], ["O", 0.7841, 0.2049, 0.6223], ["Ta", 0.5098, 0.7084, 0.8587], ["O", 0.1421, 0.9035, 0.3362], ["O", 0.6874, 0.2543, 0.3798], ["Ta", 0.4297, 0.7834, 0.3209], ["O", 0.1722, 0.8302, 0.8531], ["N", 0.4953, 0.0947, 0.5804], ["O", 0.405, 0.2518, 0.531], ["Ta", 0.968, 0.3436, 0.32], ["O", 0.0119, 0.6474, 0.5883], ["O", 0.9947, 0.4692, 0.5007], ["N", 0.4144, 0.7895, 0.8854], ["O", 0.4658, 0.4055, 0.6129], ["O", 0.0465, 0.227, 0.5069], ["Ta", 0.4435, 0.324, 0.3444], ["O", 0.3989, 0.6525, 0.7051], ["O", 0.6349, 0.3555, 0.8911], ["O", 0.3922, 0.1712, 0.2974], ["N", 0.7627, 0.8334, 0.7534], ["O", 0.6276, 0.4369, 0.3354], ["Ta", 0.7889, 0.4453, 0.3641], ["O", 0.3607, 0.9188, 0.7911], ["N", 0.2872, 0.8031, 0.6438], ["Ta", 0.5746, 0.6765, 0.7324], ["O", 0.149, 0.4071, 0.3507], ["Ta", 0.3741, 0.9203, 0.8606], ["O", 0.1902, 0.0092, 0.7591], ["Ta", 0.174, 0.1309, 0.7085], ["O", 0.7433, 0.2737, 0.5201], ["O", 0.3723, 0.876, 0.2736], ["O", 0.3344, 0.0441, 0.9014], ["O", 0.2794, 0.4925, 0.2139], ["O", 0.9625, 0.7608, 0.786], ["O", 0.6509, 0.025, 0.4192], ["Ta", 0.2982, 0.9805, 0.2992], ["O", 0.3223, 0.3188, 0.7173], ["O", 0.9379, 0.8781, 0.2846], ["O", 0.4142, 0.9836, 0.3601], ["Ta", 0.1564, 0.8417, 0.784], ["N", 0.2128, 0.4919, 0.4489], ["O", 0.8828, 0.9302, 0.5067], ["Ta", 0.8188, 0.7803, 0.8144], ["O", 0.7764, 0.4623, 0.4378], ["O", 0.8477, 0.3434, 0.8515], ["O", 0.8855, 0.3414, 0.6997], ["O", 0.6413, 0.6077, 0.795], ["N", 0.3255, 0.1305, 0.669], ["Nb", 0.7606, 0.0078, 0.3744], ["O", 0.0831, 0.2214, 0.6689], ["O", 0.976, 0.4645, 0.3787], ["O", 0.9262, 0.0872, 0.4189], ["O", 0.9562, 0.9571, 0.8421], ["O", 0.0363, 0.3518, 0.5843], ["O", 0.6395, 0.7802, 0.6716], ["O", 0.67, 0.9708, 0.5456], ["O", 0.682, 0.1902, 0.7705], ["Ta", 0.182, 0.5848, 0.392], ["O", 0.3046, 0.3386, 0.2931], ["Ta", 0.2655, 0.4963, 0.2854], ["N", 0.4425, 0.6443, 0.2899], ["N", 0.9364, 0.6895, 0.4942], ["O", 0.7888, 0.6337, 0.8667], ["O", 0.8343, 0.9182, 0.6126], ["Ta", 0.6179, 0.4902, 0.8538], ["Ta", 0.139, 0.4354, 0.5225], ["O", 0.8398, 0.3979, 0.3019], ["Ta", 0.4696, 0.3429, 0.6764], ["O", 0.1312, 0.7111, 0.4167], ["O", 0.2367, 0.1833, 0.8674], ["O", 0.5569, 0.0831, 0.8619], ["Ta", 0.1851, 0.7443, 0.5758], ["O", 0.4871, 0.5324, 0.8801], ["O", 0.2113, 0.2254, 0.44], ["Ta", 0.3433, 0.071, 0.5263], ["O", 0.0009, 0.9732, 0.6917], ["Ta", 0.7018, 0.1982, 0.7009], ["O", 0.2291, 0.829, 0.509], ["Ta", 0.746, 0.8585, 0.5531], ["O", 0.6133, 0.3002, 0.6849], ["Nb", 0.9406, 0.8298, 0.3525], ["Nb", 0.5208, 0.1138, 0.4075], ["O", 0.007, 0.2406, 0.8655], ["Ta", 0.6766, 0.1389, 0.5644], ["Ta", 0.3281, 0.4101, 0.4456], ["Ta", 0.0382, 0.0892, 0.4685], ["O", 0.0253, 0.91, 0.4186], ["O", 0.6162, 0.9141, 0.3277], ["O", 0.5684, 0.5227, 0.7052], ["O", 0.1309, 0.4947, 0.6671], ["O", 0.0588, 0.3794, 0.2608], ["O", 0.5101, 0.4813, 0.4711], ["O", 0.3109, 0.4283, 0.5251], ["O", 0.6831, 0.4685, 0.5413], ["O", 0.8757, 0.6474, 0.3576], ["O", 0.1628, 0.703, 0.7445], ["O", 0.2406, 0.9529, 0.5855], ["O", 0.3719, 0.7193, 0.3886], ["O", 0.7972, 0.0788, 0.6989], ["O", 0.1969, 0.9571, 0.2378], ["O", 0.7969, 0.8573, 0.3701], ["O", 0.5363, 0.0369, 0.6787], ["O", 0.864, 0.1576, 0.3301], ["Nb", 0.8438, 0.4976, 0.5013], ["Ta", 0.384, 0.0114, 0.6401], ["Ta", 0.0899, 0.8141, 0.4625], ["O", 0.5891, 0.356, 0.8014], ["O", 0.6946, 0.8178, 0.861], ["Ta", 0.5184, 0.4647, 0.5414], ["O", 0.2264, 0.6071, 0.5572], ["O", 0.099, 0.1797, 0.7698], ["N", 0.4383, 0.2206, 0.399], ["O", 0.4764, 0.6981, 0.7913], ["Ta", 0.9936, 0.3113, 0.6508], ["Ta", 0.0756, 0.1401, 0.8362], ["H", 0.1921, 0.4348, 0.199], ["H", 0.2921, 0.2863, 0.2633], ["H", 0.2192, 0.9363, 0.2055], ["H", 0.0129, 0.9019, 0.2619], ["H", 0.2736, 0.1243, 0.8808], ["H", 0.4119, 0.1141, 0.919], ["H", 0.8756, 0.4103, 0.8777], ["H", 0.9472, 0.2778, 0.8583]]}, "structure_after_r2scan": {"lattice_angstrom": [[11.424, 0.0, 0.0], [-5.712, 9.894, 0.0], [0.0, 0.0, 26.732]], "sites_fractional": [["W", 0.1596, 0.6924, 0.055], ["Se", 0.8264, 0.3582, 0.9928], ["Se", 0.828, 0.359, 0.1182], ["W", 0.3263, 0.0249, 0.0562], ["Se", 0.9924, 0.6919, 0.9927], ["Se", 0.9933, 0.6915, 0.118], ["W", 0.1604, 0.192, 0.0557], ["Se", 0.8268, 0.8585, 0.9931], ["Se", 0.8269, 0.8588, 0.1186], ["W", 0.327, 0.525, 0.0553], ["Se", 0.9935, 0.1907, 0.9931], ["Se", 0.9936, 0.1927, 0.118], ["W", 0.4934, 0.8584, 0.0557], ["Se", 0.1603, 0.5255, 0.9924], ["Se", 0.1591, 0.5258, 0.1166], ["W", 0.4933, 0.3601, 0.0563], ["Se", 0.1598, 0.0247, 0.9935], ["Se", 0.1593, 0.025, 0.1182], ["W", 0.6604, 0.6926, 0.0561], ["Se", 0.3268, 0.358, 0.993], ["Se", 0.3264, 0.359, 0.1184], ["W", 0.8267, 0.0248, 0.0558], ["Se", 0.4944, 0.6922, 0.9933], ["Se", 0.4925, 0.6913, 0.1184], ["W", 0.6617, 0.1919, 0.0562], ["Se", 0.3271, 0.8598, 0.9934], ["Se", 0.3262, 0.8576, 0.1183], ["W", 0.8265, 0.5248, 0.0555], ["Se", 0.495, 0.1937, 0.9954], ["Se", 0.4941, 0.1925, 0.1185], ["W", 0.9928, 0.8582, 0.0558], ["Se", 0.6597, 0.5262, 0.9936], ["Se", 0.6609, 0.526, 0.1185], ["W", 0.993, 0.3582, 0.055], ["Se", 0.6603, 0.025, 0.9932], ["Se", 0.6601, 0.0244, 0.1185], ["O", 0.1488, 0.9992, 0.4988], ["O", 0.436, 0.048, 0.4765], ["O", 0.6075, 0.6573, 0.5513], ["O", 0.3814, 0.4333, 0.3805], ["O", 0.1991, 0.6174, 0.3197], ["Ta", 0.2511, 0.657, 0.6931], ["Ta", 0.8365, 0.9397, 0.6852], ["Ta", 0.6689, 0.266, 0.8324], ["O", 0.7746, 0.2201, 0.622], ["Ta", 0.527, 0.7241, 0.8539], ["O", 0.1273, 0.8914, 0.3397], ["O", 0.6766, 0.2445, 0.3796], ["Ta", 0.4146, 0.775, 0.325], ["O", 0.1848, 0.8334, 0.8532], ["N", 0.488, 0.0841, 0.5797], ["O", 0.3934, 0.2416, 0.5327], ["Ta", 0.9587, 0.333, 0.3213], ["O", 0.015, 0.6512, 0.5985], ["O", 0.9788, 0.452, 0.5063], ["N", 0.4341, 0.804, 0.8833], ["O", 0.4557, 0.4064, 0.6133], ["O", 0.0341, 0.2151, 0.5084], ["Ta", 0.4316, 0.3154, 0.3454], ["O", 0.3997, 0.6408, 0.7044], ["O", 0.636, 0.3618, 0.888], ["O", 0.3762, 0.1595, 0.3005], ["N", 0.7848, 0.845, 0.7498], ["O", 0.6146, 0.4253, 0.3345], ["Ta", 0.7776, 0.4348, 0.363], ["O", 0.3714, 0.9251, 0.7899], ["N", 0.2941, 0.8015, 0.6463], ["Ta", 0.5857, 0.6941, 0.73], ["O", 0.1377, 0.3969, 0.3529], ["Ta", 0.3879, 0.9312, 0.8592], ["O", 0.1995, 0.007, 0.7584], ["Ta", 0.1902, 0.1364, 0.7112], ["O", 0.7265, 0.2531, 0.5161], ["O", 0.3535, 0.8614, 0.2769], ["O", 0.3462, 0.0569, 0.8981], ["O", 0.2714, 0.4945, 0.2168], ["O", 0.9712, 0.7607, 0.7859], ["O", 0.6419, 0.0188, 0.422], ["Ta", 0.2812, 0.9681, 0.3016], ["O", 0.3425, 0.3243, 0.724], ["O", 0.9263, 0.8769, 0.2889], ["O", 0.4023, 0.975, 0.3623], ["Ta", 0.1652, 0.8393, 0.7844], ["N", 0.196, 0.4771, 0.451], ["O", 0.87, 0.9184, 0.5073], ["Ta", 0.8313, 0.7883, 0.8132], ["O", 0.7652, 0.4529, 0.4374], ["O", 0.858, 0.353, 0.8505], ["O", 0.8941, 0.3492, 0.7008], ["O", 0.6441, 0.6228, 0.7931], ["N", 0.3398, 0.1403, 0.6695], ["Nb", 0.7476, 0.9987, 0.3764], ["O", 0.1148, 0.2392, 0.6725], ["O", 0.9629, 0.4541, 0.3796], ["O", 0.9172, 0.077, 0.42], ["O", 0.971, 0.9582, 0.842], ["O", 0.0319, 0.3317, 0.5882], ["O", 0.6431, 0.8105, 0.6733], ["O", 0.6682, 0.9618, 0.5538], ["O", 0.6908, 0.1998, 0.7678], ["Ta", 0.1677, 0.5735, 0.3948], ["O", 0.2946, 0.3304, 0.2939], ["Ta", 0.2571, 0.4885, 0.2878], ["N", 0.4317, 0.6366, 0.2953], ["N", 0.922, 0.6718, 0.4995], ["O", 0.7926, 0.638, 0.8632], ["O", 0.8397, 0.8907, 0.6132], ["Ta", 0.6201, 0.497, 0.8509], ["Ta", 0.1267, 0.4241, 0.5257], ["O", 0.8305, 0.3885, 0.302], ["Ta", 0.4779, 0.3572, 0.6774], ["O", 0.1139, 0.6962, 0.4218], ["O", 0.2435, 0.1932, 0.8705], ["O", 0.5698, 0.0954, 0.8591], ["Ta", 0.1832, 0.7399, 0.5805], ["O", 0.4924, 0.5448, 0.8762], ["O", 0.1997, 0.2114, 0.4409], ["Ta", 0.3312, 0.0607, 0.5284], ["O", 0.0218, 0.9853, 0.6874], ["Ta", 0.7077, 0.2183, 0.698], ["O", 0.2166, 0.8213, 0.513], ["Ta", 0.7394, 0.8443, 0.5556], ["O", 0.6259, 0.3213, 0.6854], ["Nb", 0.9251, 0.8197, 0.3555], ["Nb", 0.5093, 0.1063, 0.4093], ["O", 0.0034, 0.2364, 0.8656], ["Ta", 0.6711, 0.1317, 0.5655], ["Ta", 0.3138, 0.3965, 0.4469], ["Ta", 0.026, 0.0775, 0.4703], ["O", 0.0107, 0.8942, 0.4222], ["O", 0.602, 0.9063, 0.3306], ["O", 0.5822, 0.5423, 0.7005], ["O", 0.1321, 0.4909, 0.6673], ["O", 0.0496, 0.3691, 0.2626], ["O", 0.4976, 0.469, 0.4715], ["O", 0.2998, 0.4174, 0.5257], ["O", 0.6684, 0.4497, 0.5424], ["O", 0.8604, 0.6365, 0.3582], ["O", 0.1715, 0.6968, 0.7475], ["O", 0.2365, 0.9487, 0.59], ["O", 0.3563, 0.7112, 0.3927], ["O", 0.8403, 0.1052, 0.688], ["O", 0.1832, 0.9501, 0.2406], ["O", 0.7807, 0.8444, 0.3744], ["O", 0.5473, 0.0482, 0.6777], ["O", 0.8546, 0.1464, 0.3317], ["Nb", 0.826, 0.4792, 0.5013], ["Ta", 0.3866, 0.01, 0.6418], ["Ta", 0.0743, 0.8003, 0.467], ["O", 0.6019, 0.3695, 0.7977], ["O", 0.7116, 0.8336, 0.8582], ["Ta", 0.5073, 0.4549, 0.5416], ["O", 0.2147, 0.5956, 0.5595], ["O", 0.1107, 0.1798, 0.7718], ["N", 0.4308, 0.2155, 0.401], ["O", 0.498, 0.7353, 0.7863], ["Ta", 0.9969, 0.2997, 0.6557], ["Ta", 0.0825, 0.1437, 0.8384], ["H", 0.1837, 0.4388, 0.2014], ["H", 0.2768, 0.2736, 0.2648], ["H", 0.192, 0.9161, 0.2088], ["H", 0.0003, 0.9045, 0.2652], ["H", 0.2833, 0.1336, 0.8818], ["H", 0.4236, 0.1284, 0.9154], ["H", 0.8893, 0.4209, 0.8764], ["H", 0.9468, 0.2776, 0.8582]]}, "definitions": "The barrier for holes is the channel's valence edge less the insulator's, and that for electrons is the insulator's conduction edge less the channel's. By our own rule, the glass's valence edge passes over one filled level for every 20 anions, which in oxides usually puts it 0.2 to 0.7 eV under the highest, and with nitrogen can put it further. Its conduction edge passes over up to as many empty levels that are spread over fewer than ten atoms.", "run_times": ["r²SCAN and HSE06 on the channel in our DFT code, 2 runs (3 to 12 atoms): 24 to 45 s each on 16 vCPUs (AMD EPYC, Intel Xeon).", "melt, quench and vibrations of the glass with PET-MAD, 6 runs (98 atoms): 1,876 to 2,404 s each on 4 vCPUs (AMD EPYC).", "r²SCAN relaxation of the glass in our DFT code, 6 runs (98 atoms): 237 to 510 s each on 16 vCPUs (AMD EPYC, Intel Xeon).", "levels of the glass in our DFT code, once with HSE06 and twice with dielectric-dependent PBE0, 6 runs (98 atoms): 251 to 741 s each on 16 vCPUs (AMD EPYC, Intel Xeon).", "melt and quench of the film with PET-MAD, 16 runs (130 atoms): 997 to 2,521 s each on 4 vCPUs (AMD EPYC, Intel Xeon).", "relaxation of the sheet on the film with PET-MAD and D3, 16 runs (166 atoms): 310 to 931 s each on 4 vCPUs (AMD EPYC, Intel Xeon).", "r²SCAN+rVV10 relaxation of the stack in our DFT code, 16 runs (166 atoms): 125 to 437 s each on 16 vCPUs (AMD EPYC, Intel Xeon)."]}